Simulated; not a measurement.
{"formula": "V5Mn4Fe", "space_group": "P4/mmm", "property": "magnetic ordering temperature, exchange couplings and magnons", "method": {"name": "r²SCAN linear response, with a classical Monte Carlo", "program": "The DFT code and UppASD 6.0.2"}, "notes": ["The spins are turned slightly, with all the electrons free to relax, and the energy is mapped on E = −Σ J e·e over pairs of unit vectors, so a positive J favours parallel spins.", "The Curie–Weiss temperature is much rougher than an ordering temperature, and can have the wrong sign where couplings compete.", "A coupling's neighbours are the number of such pairs that an atom of its first site has, on average.", "An element's sites are numbered as they come in the structure.", "The remaining notes are on the crystal's structure and ground state.", "r²SCAN puts the magnetic metals Cr, Fe and Co too low in energy beside many of their compounds, so one that has been made can seem unstable, most of all where that element is among its competing phases.", "r²SCAN can give a metal moments that are too large, or that the real one lacks, and can choose the wrong order.", "r²SCAN's large moments on V made several metals' volumes over 5% too large in our tests."], "caution": "Some of these results are doubtful; see the notes after them.", "values": {"curie_temperature_K": 2670, "mean_field_temperature_K": 3650, "curie_weiss_temperature_K": -6580, "model_keeps_the_order": true, "magnon_bandwidth_meV": 923, "spin_wave_stiffness_meV_Å2": 13100, "exchange_stiffness_pJ_per_m": 66, "mean_spins_with_what_they_induce_μB": {"V1": 2.37, "V2": 2.37, "V3": 2.17, "Mn1": 2.62, "Mn2": 2.73, "Fe": 2.43}, "chief_couplings": [{"pair": "V3–Fe", "distance_Å": 2.57, "neighbours": 4, "spins": "opposed", "J_meV": -76.7}, {"pair": "V2–Mn2", "distance_Å": 2.57, "neighbours": 4, "spins": "opposed", "J_meV": -152.5}, {"pair": "V1–Mn1", "distance_Å": 2.58, "neighbours": 8, "spins": "opposed", "J_meV": -157.3}, {"pair": "V2–Mn1", "distance_Å": 2.59, "neighbours": 4, "spins": "opposed", "J_meV": -155.2}, {"pair": "V3–Mn2", "distance_Å": 2.6, "neighbours": 4, "spins": "opposed", "J_meV": -134.3}, {"pair": "V3–V3", "distance_Å": 2.95, "neighbours": 1, "spins": "parallel", "J_meV": -33.9}, {"pair": "V2–V2", "distance_Å": 2.97, "neighbours": 4, "spins": "parallel", "J_meV": -69.5}, {"pair": "V1–V1", "distance_Å": 2.97, "neighbours": 4, "spins": "parallel", "J_meV": -70.9}]}, "structure": {"cell": {"a": 2.973, "c": 14.997}, "sites": [["V", "1a", 0, 0, 0], ["V", "2g", 0, 0, 0.2003], ["V", "2g", 0, 0, 0.4017], ["Mn", "2h", 0.5, 0.5, 0.0998], ["Mn", "2h", 0.5, 0.5, 0.2993], ["Fe", "1d", 0.5, 0.5, 0.5]], "relaxed_in": "r²SCAN", "starting_structure": "a calculated one from the Open Quantum Materials Database"}, "ground_state": {"method": "r²SCAN", "program": "dft", "energy_above_hull_meV_per_atom": 6, "magnetic_order": "ferrimagnetic"}, "notes_on_the_results": {"notes": ["Its ordering temperature is far above any that has been measured, so it is probably much too high.", "In this calculation it is a metal.", "All of one atom's couplings add up to: V1 +997, V2 +1000, V3 +790, Mn1 +986, Mn2 +934, Fe +589 meV. In such a sum each counts as positive where it favours this order. The model fades them out between 12 and 24 Å, and each sum is of the faded ones, though the chief couplings are given whole. Couplings that aren't listed change these sums markedly. In the model, parallel spins lie 1300 meV per spin above this order, with the structure held.", "In the model this order is stable against every small turn, so no spiral, canting or other order lies lower.", "Couplings that oppose this order cancel 38% of those that favour it. The Monte Carlo's figure is sensitive to errors in that share. In a ferrimagnet the Curie–Weiss temperature describes only the susceptibility far above the transition, and says little about the transition itself.", "The magnons are from linear spin-wave theory without anisotropy. The higher magnons would be broadened by the electrons' spin flips.", "The response is on a k-mesh of 648 points, with a smearing of 0.1 eV.", "A metal's distant couplings converge slowly. In our test on 142 metals of up to 16 atoms, by the force theorem, a k-mesh 1.5 times as fine, with the couplings faded out by 36 Å, changed the mean-field temperature by a median 1%. It changed those stiffnesses and magnon speeds that we would give as values by a median 3%, and one in ten by over 14%, and it reversed the order's stability against small turns in 9 of the metals."]}, "run_times": {"this_property": ["r²SCAN single point (10 atoms, 128 k-points, spin-polarised, light settings): 15 s on 4 vCPUs (AMD EPYC).", "r²SCAN single point with exchange couplings (10 atoms, 648 k-points, spin-polarised): 23 min on 8 vCPUs (Intel Xeon).", "UppASD, classical Heisenberg Monte Carlo temperature scan with the model's ground state and spin waves (10 spins and 21,920 couplings per cell, supercells of some thousands of spins): 30 min on 4 vCPUs (AMD EPYC).", "Together these used 5.1 vCPU-hours."]}}